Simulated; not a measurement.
{"material": "amorphous Al₆₁Ti₃₉ oxide", "family": "optical oxide films and glasses", "design": {"base": "Al", "second": "Ti", "second_percent": 39, "third": null, "third_percent": 0, "fourth": null, "fourth_percent": 0}, "nominal_atomic_percent": {"Al": 22.63, "O": 62.89, "Ti": 14.47}, "method": "One cell of this glass, which learned potentials quenched from the melt and DFT then relaxed. One cell's values scatter about the glass's. Springs kept the hot anions from pairing. So fast a quench leaves more disorder than a real glass has, and the composition may really crystallise or unmix. VASP then calculated the cells in r²SCAN+rVV10 at one k-point, without spin. A learned potential proposes how the ions follow a strain or a field, and directions in which it slides are pinned. That can leave one cell's modulus a fifth too high. The moduli are Voigt's averages, an upper bound. Neighbours are counted within 1.32 times the cation's usual distance to its three nearest anions, and their means are over the cations. The mean bond length averages each kind of bond's median. The formation energy is from the elements' crystals and molecules, with no correction. The electrons' responses are plain r²SCAN's. The spectrum is of independent electrons on a finer mesh, with the empty bands raised by HSE06's shift. Tauc's line is fitted where α is 30,000 to 200,000 per cm, and no gap is given where it ends well below the cells' lowest transitions. The index is at 633 nm, from ε∞ in a finite field, with that spectrum's dispersion.", "check_against_measurements": {"summary": "Against measurements on dense films and bulk glasses of oxides and oxynitrides, this method's mean error, and its root-mean-square error in a change, were: density 1% low and 5% (45 cases); Young's modulus 18% low and 21% (29 cases); index 1% high and 3% (34 cases); dielectric constant κ 3% low and 37% (76 cases); Tauc gap 13% low and 23% (31 cases, and 1 with no value). Over amorphous materials of all sorts, they were 1% high and 2% for 50 bond lengths, and 1% high and 13% for 53 coordination numbers. No formation energy or thermal conductivity was compared.", "properties": {"density": {"bar": "met", "least_change_taken_as_resolved": "12%"}, "Young's modulus": {"bar": "missed, with an error in a change of 21% (23% among films), against a bar of 11% and 64% for predicting no change", "least_change_taken_as_resolved": "26%"}, "refractive index": {"bar": "missed, with an error in a change of 4.1% among films, against a bar of 3.5% and 19% for predicting no change", "least_change_taken_as_resolved": "7%"}, "dielectric constant κ": {"bar": "missed, with an error in a change of 37% (45% among films), against a bar of 15% and 90% for predicting no change", "least_change_taken_as_resolved": "57%"}, "Tauc gap": {"bar": "missed, with an error in a change of 23%, against a bar of 9% and 39% for predicting no change", "least_change_taken_as_resolved": "26%"}, "mean bond length": {"bar": "missed, with an error in a change of 2.7% among films, against a bar of 2% and 22% for predicting no change", "least_change_taken_as_resolved": "4%"}, "mean coordination number": {"bar": "missed, with an error in a change of 13% (15% among films), against a bar of 10% and 69% for predicting no change", "least_change_taken_as_resolved": "17%"}}}, "atoms_in_the_cell": {"Al": 22, "O": 61, "Ti": 14}, "density_g_per_cm3": 3.537, "youngs_modulus_gpa": 159.898, "mean_coordination": 5.028, "mean_bond_length_angstrom": 1.869, "formation_energy_ev_per_atom": -3.259, "static_dielectric_constant": 16.088, "refractive_index": 1.994, "tauc_gap_ev": 4.317, "bulk_modulus_gpa": 126.552, "shear_modulus_gpa": 62.004, "electronic_dielectric_constant": 3.821, "hse06_gap_between_levels_at_gamma_ev": 4.262, "failures": [], "structure_from_the_learned_potential": {"cubic_cell_side_angstrom": 10.162, "positions_angstrom": {"Al": [[6.392, 9.918, 7.854], [0.097, 1.042, 3.087], [5.691, 5.114, 4.9], [4.663, 7.194, 7.13], [7.155, 7.286, 4.779], [9.926, 8.561, 4.479], [8.778, 1.123, 5.73], [9.767, 6.136, 9.312], [9.927, 1.134, 0.213], [7.038, 9.982, 0.773], [8.452, 3.348, 8.875], [3.765, 7.932, 10.144], [9.962, 3.856, 1.408], [1.504, 6.866, 6.776], [2.403, 2.692, 1.776], [2.387, 0.086, 9.864], [2.857, 9.192, 4.029], [1.979, 5.458, 1.067], [7.513, 2.347, 1.526], [9.026, 8.328, 7.24], [3.345, 4.371, 6.365], [6.918, 7.401, 9.479]], "O": [[9.308, 0.198, 4.344], [0.042, 2.127, 6.288], [3.301, 4.192, 0.889], [0.082, 7.181, 7.879], [6.146, 8.738, 4.139], [9.38, 7.848, 2.928], [5.026, 1.163, 7.564], [10.079, 4.527, 4.845], [3.268, 1.437, 0.46], [6.729, 0.727, 2.285], [9.703, 2.06, 8.743], [0.832, 7.133, 5.146], [0.682, 10.132, 9.385], [7.39, 0.654, 6.702], [5.967, 0.134, 9.571], [1.648, 5.041, 7.03], [7.826, 2.625, 5.24], [4.076, 5.542, 7.504], [5.23, 1.466, 4.935], [1.373, 4.255, 2.455], [9.937, 9.775, 6.802], [9.998, 7.449, 0.506], [1.741, 1.689, 3.306], [7.462, 5.289, 4.815], [4.201, 3.37, 8.752], [5.802, 2.555, 0.685], [3.673, 7.695, 4.028], [0.021, 0.022, 1.649], [3.558, 9.268, 8.992], [5.572, 5.164, 0.523], [8.538, 7.972, 5.572], [5.225, 7.155, 8.968], [1.722, 6.702, 2.362], [9.291, 4.601, 7.886], [7.025, 6.871, 2.99], [5.108, 3.83, 5.882], [6.787, 3.523, 2.781], [3.891, 2.873, 2.914], [3.961, 0.102, 3.136], [2.941, 7.88, 6.925], [5.71, 6.683, 5.729], [1.214, 9.16, 3.573], [9.018, 5.146, 2.408], [9.156, 2.495, 2.724], [2.378, 8.881, 0.894], [0.545, 4.994, 0.119], [8.434, 3.514, 0.446], [5.224, 8.925, 6.946], [2.905, 6.389, 9.96], [4.982, 5.397, 3.274], [6.97, 3.032, 7.994], [2.878, 0.093, 5.465], [7.578, 8.504, 8.207], [2.834, 5.251, 4.816], [8.202, 1.04, 0.399], [4.788, 7.928, 1.404], [2.425, 1.003, 7.965], [8.063, 6.135, 9.799], [7.349, 8.289, 0.788], [2.661, 2.836, 5.782], [0.833, 2.399, 0.88]], "Ti": [[8.308, 3.964, 3.891], [4.775, 1.828, 9.548], [5.073, 7.341, 3.008], [5.654, 0.25, 3.677], [5.113, 4.042, 1.931], [0.637, 0.953, 7.731], [4.262, 5.1, 9.418], [3.594, 9.831, 7.139], [0.22, 3.983, 6.541], [8.398, 6.842, 1.761], [6.221, 2.358, 6.523], [0.786, 8.433, 1.709], [3.269, 1.857, 4.435], [1.407, 5.64, 3.913]]}}, "structure_relaxed_by_dft": {"cubic_cell_side_angstrom": 10.168, "positions_angstrom": {"Al": [[6.39, 9.922, 7.855], [0.104, 1.039, 3.094], [5.698, 5.108, 4.897], [4.658, 7.197, 7.123], [7.164, 7.286, 4.787], [9.941, 8.556, 4.471], [8.797, 1.111, 5.754], [9.766, 6.157, 9.326], [9.937, 1.14, 0.214], [7.051, 9.991, 0.767], [8.445, 3.366, 8.896], [3.766, 7.938, 10.155], [9.968, 3.865, 1.412], [1.496, 6.864, 6.783], [2.402, 2.689, 1.779], [2.394, 0.089, 9.871], [2.875, 9.198, 4.025], [1.981, 5.46, 1.07], [7.514, 2.344, 1.525], [9.03, 8.349, 7.247], [3.334, 4.364, 6.358], [6.912, 7.404, 9.482]], "O": [[9.328, 0.192, 4.356], [0.048, 2.149, 6.288], [3.296, 4.19, 0.895], [0.077, 7.195, 7.884], [6.158, 8.744, 4.162], [9.394, 7.848, 2.923], [5.032, 1.156, 7.569], [10.078, 4.53, 4.843], [3.272, 1.443, 0.467], [6.756, 0.722, 2.285], [9.72, 2.097, 8.752], [0.834, 7.138, 5.15], [0.691, 10.163, 9.383], [7.384, 0.656, 6.703], [5.98, 0.128, 9.575], [1.628, 5.037, 7.027], [7.844, 2.63, 5.262], [4.062, 5.544, 7.495], [5.25, 1.466, 4.939], [1.368, 4.257, 2.457], [9.9, 9.832, 6.834], [10.002, 7.465, 0.502], [1.747, 1.688, 3.311], [7.467, 5.293, 4.807], [4.203, 3.364, 8.763], [5.807, 2.545, 0.688], [3.685, 7.698, 4.038], [0.021, 0.027, 1.652], [3.582, 9.286, 9.007], [5.563, 5.156, 0.502], [8.557, 7.976, 5.577], [5.22, 7.154, 8.965], [1.718, 6.706, 2.355], [9.268, 4.635, 7.906], [7.03, 6.885, 2.99], [5.116, 3.833, 5.89], [6.792, 3.522, 2.783], [3.904, 2.864, 2.909], [3.981, 0.104, 3.137], [2.932, 7.884, 6.939], [5.703, 6.683, 5.719], [1.227, 9.162, 3.571], [9.024, 5.151, 2.423], [9.163, 2.494, 2.733], [2.38, 8.887, 0.889], [0.538, 5.009, 0.122], [8.437, 3.522, 0.462], [5.22, 8.928, 6.951], [2.906, 6.393, 9.971], [4.992, 5.386, 3.269], [6.971, 3.028, 8.012], [2.892, 0.086, 5.462], [7.574, 8.504, 8.207], [2.821, 5.235, 4.806], [8.21, 1.048, 0.381], [4.794, 7.92, 1.405], [2.442, 1.005, 7.979], [8.062, 6.144, 9.823], [7.351, 8.295, 0.785], [2.702, 2.804, 5.804], [0.829, 2.406, 0.886]], "Ti": [[8.318, 3.956, 3.891], [4.775, 1.816, 9.548], [5.077, 7.328, 3.013], [5.679, 0.245, 3.681], [5.114, 4.032, 1.919], [0.651, 0.991, 7.737], [4.249, 5.099, 9.404], [3.595, 9.836, 7.143], [0.173, 4.003, 6.555], [8.398, 6.845, 1.756], [6.23, 2.355, 6.524], [0.788, 8.44, 1.714], [3.289, 1.855, 4.429], [1.391, 5.642, 3.909]]}}, "run_times": ["melt and quench on the learned potential PET-MAD-S 1.6, 3 runs (97 atoms): 4,388 to 8,118 s each on 4 vCPUs (AMD EPYC).", "r²SCAN+rVV10 relaxation in VASP, 6 runs (97 atoms): 551 to 2,260 s each on 16 vCPUs (AMD EPYC, Intel Xeon).", "r²SCAN response to a field in VASP, 4 runs (97 atoms): 695 to 1,225 s each on 16 vCPUs (AMD EPYC, Intel Xeon).", "r²SCAN+rVV10 force constants in VASP, 4 runs (97 atoms): 484 to 1,471 s each on 16 vCPUs (AMD EPYC, Intel Xeon).", "r²SCAN+rVV10 elastic constants in VASP, 6 runs (97 atoms): 573 to 1,607 s each on 16 vCPUs (AMD EPYC, Intel Xeon).", "HSE06 levels in VASP, 4 runs (97 atoms): 101 to 174 s each on 16 vCPUs (AMD EPYC, Intel Xeon).", "r²SCAN optical spectrum in VASP, 4 runs (97 atoms): 309 to 544 s each on 16 vCPUs (AMD EPYC, Intel Xeon).", "melt and quench on the learned potential PET-MAD-S 1.6 (with VASP's single points, to correct its pressure), 3 runs (97 atoms): 3,402 to 4,577 s each on 4 vCPUs (AMD EPYC, Intel Xeon)."]}